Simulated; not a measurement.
{"formula": "Sr5Ag4In", "space_group": "P4/mmm", "property": "Bader charges", "method": {"name": "r²SCAN, with Bader's analysis of the density", "program": "our DFT code", "known_error": "In our tests on over 100 crystals, our DFT code's and VASP's mean charges of an element differed by 0.01 e in the median, and by about 0.3 e at most, in perchlorates, where our DFT code's match a calculation with all the electrons."}, "notes": ["A Bader charge is not an oxidation state: in a salt it's usually smaller, and in an alloy it also counts how the atoms share the space.", "Our own script averages the atoms' charges, and gives any maximum of the density on a bond between two like atoms of a non-metal or metalloid to those atoms.", "Electrons between the atoms, as in an electride, count as an atom's unless the density has a maximum there."], "structure": {"cell": {"a": 3.916, "c": 19.826}, "sites": [["Sr", "1a", 0, 0, 0], ["Sr", "2g", 0, 0, 0.1951], ["Sr", "2g", 0, 0, 0.3925], ["Ag", "2h", 0.5, 0.5, 0.0967], ["Ag", "2h", 0.5, 0.5, 0.2935], ["In", "1d", 0.5, 0.5, 0.5]], "relaxed_in": "r²SCAN", "starting_structure": "a calculated one from the Alexandria database"}, "values": {"mean_charges_e": {"Sr": 1.29, "Ag": -1.27, "In": -1.35}, "mean_basin_volumes_Å3": {"Sr": 21.6, "Ag": 38.0, "In": 44.3}}, "ground_state": {"method": "r²SCAN", "program": "our DFT code", "energy_above_hull_meV_per_atom": 53, "magnetic_order": "none"}, "run_times": {"this_property": ["Our DFT code, r²SCAN single point with Bader charges (10 atoms, 324 k-points): 38 s on 4 vCPUs (AMD EPYC)."]}}